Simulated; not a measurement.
{"formula": "Ba2InMoO6", "space_group": "I4/mmm", "property": "magnetic ground state among collinear orders", "method": {"name": "r²SCAN+U (U = 2.7 eV on Mo)", "program": "dft", "known_error": "On oxides and halides with a U in our tests, it told rightly whether a magnet has a net moment or is an antiferromagnet in 158 of 184, missed measured ordered moments by 0.3 μB on average, and gave an order to 10 of 11 that really have none. Its competing phases and elements may have used one too. Put on one zero, their energies agreed within 0.13 meV per atom in nine of ten, but about one magnetic run in fifty ended in another state."}, "notes": ["The moments are spins alone, and a site's is that within a sphere whose radius is about 0.4 of its atom's shortest bond. That holds only a third to three quarters of a 4d or 5d ion's spin.", "A label such as O2 counts that element's sites, in the structure's order.", "The gap in r²SCAN+U may be too narrow, but a U on Mo or W can also open a gap in a crystal that is really a metal.", "A U can give moments to a compound with one d electron that really has none, as it does the metal SrVO₃, and VO₂, whose ions really pair."], "caution": "Some of these results are doubtful; see the notes after them.", "values": {"magnetic_order": "antiferromagnetic", "kind_of_order_is_decided_in_this_method": true, "net_moment_μB_per_formula_unit": 0.0, "site_moments_μB": {"Mo": [0.52, -0.52], "O2": [0.03, -0.03]}, "list_of_orders": [{"order": "the ground state's order (spins opposed in half of the Mo–Mo pairs at 5.83 Å and all at 5.89 Å)", "energy_meV_per_magnetic_atom": -7.4}, {"order": "spins opposed in half of the Mo–Mo pairs at 5.83 Å and half at 5.89 Å", "energy_meV_per_magnetic_atom": -3.9}, {"order": "spins opposed in all of the Mo–Mo pairs at 5.83 Å and none at 5.89 Å", "energy_meV_per_magnetic_atom": -0.1}, {"order": "parallel spins", "energy_meV_per_magnetic_atom": 0}]}, "structure": {"cell": {"a": 5.887, "c": 8.165}, "sites": [["Ba", "4d", 0, 0.5, 0.25], ["In", "2a", 0, 0, 0], ["Mo", "2b", 0, 0, 0.5], ["O", "4e", 0, 0, 0.2667], ["O", "8h", 0.2579, 0.2579, 0]], "relaxed_in": "r²SCAN+U (U = 2.7 eV on Mo)", "starting_structure": "a calculated one from the Alexandria database"}, "ground_state": {"method": "r²SCAN+U", "program": "dft", "energy_above_hull_meV_per_atom": 0}, "notes_on_the_results": {"notes": ["By their coarse meshes of k-points, the list's energies can be several meV off.", "Spins are opposed in half of the Mo–Mo pairs at 5.83 Å and in all at 5.89 Å. The spins form alternating (110) layers, 4.2 Å apart.", "This is the lowest state found from five collinear starts. The list's distances and energies, per Mo, are from rougher runs with fewer k-points, on the structure relaxed from parallel spins. With the two compared states relaxed and with the full k-points, this state lies 7.4 meV per Mo below parallel spins. The list leaves out the state without moments, which lies at +591.", "The electrons with a U may settle in several states, and this is the lowest that a search found in this cell."]}}